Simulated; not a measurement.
{"formula": "CdZnS2", "space_group": "Cm", "property": "surface energy and band edges", "of": {"face": "(0 1 0)", "termination": "CdZnS2, with CdZnS2 at 1.98 Å beneath it as cut"}, "method": {"name": "r²SCAN on a slab, with HSE06 for the band edges that are marked so", "program": "dft", "known_error": "In our tests on ten faces, ionisation energies were on average 0.4 eV off in HSE06 and 0.8 in r²SCAN, and up to 1.1 and 1.7 too low (MgO), and seven faces' affinities 0.3 and 0.4 eV off on average, and up to 0.9 and 1.2; the surface energy is untested."}, "notes": ["The cut breaks 4.4 Cd–S (2.53 Å) and 4.4 Zn–S (2.36 Å) bonds per nm², for the two new faces together.", "The slab is bare and stoichiometric. A learned potential (PET-OMat) chose its cut and starting positions, from which r²SCAN relaxed it, with its middle held. A reconstruction may have been missed.", "The remaining notes are on the crystal's structure and ground state.", "The gap in r²SCAN is typically 20 to 30% too narrow, by our tests."], "values": {"surface_energy_J_per_m2": 0.47, "ionisation_energy_eV": 6.23, "electron_affinity_eV": 4.29, "ionisation_energy_hse06_eV": 6.63, "electron_affinity_hse06_eV": 4.09, "gap_at_face_eV": 1.94, "tensile_surface_stress_averaged_over_directions_N_per_m": 0.2, "outer_atoms_move_out_from_slab_middle_A": {"Cd": -0.36, "S": {"least": 0.03, "greatest": 0.24}, "Zn": -0.51}}, "structure": {"cell": {"a": 13.169, "b": 3.954, "c": 6.942, "beta": 99.64}, "sites": [["Cd", "2a", 0, 0, 0], ["Cd", "2a", 0.2431, 0, 0.7322], ["Zn", "2a", 0.4918, 0, 0.4828], ["Zn", "2a", 0.7483, 0, 0.245], ["S", "2a", 0.1955, 0, 0.0718], ["S", "2a", 0.4381, 0, 0.7856], ["S", "2a", 0.6717, 0, 0.5258], ["S", "2a", 0.9286, 0, 0.3181]], "relaxed_in": "r²SCAN", "starting_structure": "a calculated one from the Alexandria database", "slab": {"atoms": 72, "thickness_A": 17.8, "surface_cell": {"a": 6.94, "b": 13.17, "gamma": 80.4}}}, "ground_state": {"method": "r²SCAN", "program": "dft", "energy_above_hull_meV_per_atom": 14, "magnetic_order": "none"}, "notes_on_the_results": {"notes": ["The remaining notes are on the crystal's structure and ground state.", "Another structure of this formula, one built by analogy in space group I-42d, lies 6 meV per atom below the crystal."]}, "run_times": {"this_property": ["The learned potential PET-OMat, first guess at the structure, which DFT may not use (8 atoms): 9 s on 4 vCPUs (Intel Xeon).", "The learned potential PET-OMat, screening and relaxations of candidate slabs, 3 runs (at most 128 atoms): from 47 s (1 face) to 4.2 min (15 faces) on 16 vCPUs (AMD EPYC), summing to 6.3 min.", "r²SCAN relaxation in a fixed cell, 6 runs (cell with vacuum): from 25 s (48 atoms, 6 k-points, 4 steps) to 64 s (72 atoms, 5 k-points, 5 steps) on 16 vCPUs (AMD EPYC), summing to 4.2 min.", "r²SCAN single point, 9 runs (cell with vacuum): from 14 s (48 atoms, 4 k-points) to 2.4 min (72 atoms, 6 k-points) on 16 vCPUs, summing to 6.4 min.", "r²SCAN single point, 5 runs: from 13 s (8 atoms, 78 k-points) to 38 s (48 atoms, 2 k-points, cell with vacuum) on 4 vCPUs, summing to 1.9 min.", "r²SCAN single point with band energies, 3 runs (72 atoms, 6 k-points, cell with vacuum): from 1.8 min to 2.2 min (both of those: bands at 17 k-points) on 16 vCPUs (AMD EPYC), summing to 5.9 min.", "r²SCAN single point with band energies, 2 runs (8 atoms, bands at 1 k-point): 7 s (64 k-points) and 13 s (48 k-points) on 4 vCPUs.", "HSE06 single point, 4 runs: from 9 s (8 atoms, 64 k-points) to 2.4 min (48 atoms, 4 k-points, cell with vacuum) on 16 vCPUs (AMD EPYC), summing to 4.6 min.", "Together these used 7.4 vCPU-hours.", "These runs were for 3 cuts of its faces together."]}}